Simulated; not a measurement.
{"formula": "BaAg2SeS", "space_group": "I4cm", "property": "phonon spectrum", "method": {"name": "harmonic phonons by finite displacements in r²SCAN+rVV10", "program": "Our DFT code for the forces and phonopy 4.13 for the interpolation, with our own scripts for the force constants and sums", "known_error": "In our tests of r²SCAN, 11 of 136 crystals with a measured structure had an imaginary mode, and in 7 crystals whose lowest mode was at 20i to 73i cm⁻¹, VASP's lay within 9 cm⁻¹ of it."}, "notes": ["The force constants are from frozen waves at 4 distinct wavevectors, on a superlattice that is at least 12 Å across.", "The LO–TO splitting is from Born charges and ε∞ found by perturbation theory in our DFT code with r²SCAN.", "The optical frequencies at Γ are without the shift of the longitudinal modes.", "The zone's boundary is listed only where a wave doubles the cell.", "The dispersion's lines are in the reciprocal axes of the conventional cell, and run from Γ up to the wave that doubles the primitive cell. A point with * is interpolated, which is least sure for the lowest branches, and can make a real mode imaginary. At ζ = 0 the longitudinal modes have their shift for that direction.", "A negative frequency is an imaginary one.", "Wavevectors q are in the reciprocal axes of the conventional cell.", "The remaining notes are on the crystal's structure and ground state.", "r²SCAN+rVV10 puts Cu's and Ag's filled d levels too high, so such a compound's gap is typically 0.6 to 1.1 eV too narrow, and can close."], "caution": "Some of these results are doubtful; see the notes after them.", "values": {"has_imaginary_modes": true, "most_imaginary_frequency_cm-1": -42, "most_imaginary_at": "Γ", "highest_frequency_cm-1": 265, "optical_frequencies_at_gamma_cm-1": [-42, -42, 43, 43, 46, 52, 59, 59, 66, 71, 75, 75, 83, 108, 121, 128, 128, 133, 133, 142, 142, 210, 233, 237, 237, 261, 261], "highest_longitudinal_frequency_at_gamma_cm-1": 265, "frequencies_at_zone_boundary_cm-1": {"q = (0, 0, 1)": [-41, -41, 2, 2, 41, 45, 45, 49, 52, 59, 59, 64, 71, 74, 74, 98, 104, 108, 128, 128, 132, 142, 142, 150, 220, 237, 238, 238, 259, 259], "q = (1/2, 0, 1/2)": [-21, -21, 22, 22, 46, 46, 56, 56, 62, 62, 65, 65, 84, 84, 96, 96, 101, 101, 127, 127, 132, 132, 143, 143, 220, 220, 253, 253, 258, 258], "q = (1/2, 1/2, 0)": [4, 8, 22, 25, 30, 34, 50, 60, 62, 64, 70, 72, 79, 79, 106, 112, 113, 115, 119, 126, 128, 131, 143, 150, 215, 228, 244, 245, 253, 259]}, "dispersion_cm-1": {"(ζ, 0, 0)": {"ζ = 0": [-42, -39, 0, 0, 0, 43, 43, 46, 51, 59, 59, 66, 71, 75, 75, 83, 108, 121, 128, 133, 133, 138, 142, 159, 210, 233, 237, 252, 261, 265], "ζ = 1/2*": [-22, -21, 20, 25, 45, 48, 55, 55, 61, 63, 65, 65, 83, 83, 88, 98, 101, 106, 126, 129, 132, 132, 142, 145, 212, 227, 253, 253, 257, 259], "ζ = 1": [-41, -41, 2, 2, 41, 45, 45, 49, 52, 59, 59, 64, 71, 74, 74, 98, 104, 108, 128, 128, 132, 142, 142, 150, 220, 237, 238, 238, 259, 259]}, "(ζ, ζ, 0)": {"ζ = 0": [-42, -39, 0, 0, 0, 43, 43, 46, 51, 59, 59, 66, 71, 75, 75, 83, 108, 121, 128, 133, 133, 138, 142, 159, 210, 233, 237, 252, 261, 265], "ζ = 1/4*": [-29, -16, 20, 22, 32, 41, 53, 56, 60, 65, 67, 69, 76, 78, 90, 92, 95, 118, 126, 130, 131, 133, 141, 156, 211, 228, 244, 255, 255, 263], "ζ = 1/2": [4, 8, 22, 25, 30, 34, 50, 60, 62, 64, 70, 72, 79, 79, 106, 112, 113, 115, 119, 126, 128, 131, 143, 150, 215, 228, 244, 245, 253, 259]}, "(0, 0, ζ)": {"ζ = 0": [-42, -42, 0, 0, 0, 43, 43, 46, 51, 59, 59, 66, 72, 75, 75, 86, 108, 121, 128, 128, 133, 142, 142, 148, 233, 237, 237, 239, 261, 261], "ζ = 1/2*": [-42, -42, -3, -3, 32, 44, 44, 47, 52, 59, 59, 65, 71, 75, 75, 91, 108, 113, 128, 128, 133, 142, 142, 149, 226, 237, 237, 238, 260, 260], "ζ = 1": [-41, -41, 2, 2, 41, 45, 45, 49, 52, 59, 59, 64, 71, 74, 74, 98, 104, 108, 128, 128, 132, 142, 142, 150, 220, 237, 238, 238, 259, 259]}}, "density_of_states": {"bin_width_cm-1": 20, "percent_of_modes": [4, 7, 12, 17, 8, 7, 13, 7, 0, 0, 3, 4, 11, 2], "percent_imaginary": 5.9}, "mean_frequency_cm-1": null, "zero_point_energy_meV_per_atom": null, "vibrational_entropy_J_per_K_mol_atoms": null, "isochoric_heat_capacity_J_per_K_mol_atoms": null}, "structure": {"cell": {"a": 6.479, "c": 12.807}, "sites": [["Ag", "8c", 0.1612, 0.6612, 0], ["Ba", "4a", 0, 0, 0.2119], ["Se", "4b", 0.5, 0, 0.1787], ["S", "4a", 0, 0, 0.449]], "relaxed_in": "r²SCAN+rVV10", "starting_structure": "a calculated one from the Alexandria database"}, "ground_state": {"method": "r²SCAN+rVV10", "program": "our DFT code", "energy_above_hull_meV_per_atom": 79, "magnetic_order": "none"}, "notes_on_the_results": {"notes": ["There are imaginary modes at 3 of the 4 wavevectors that were calculated. The lowest calculated mode is 42i cm⁻¹ at Γ. It has 85% of its kinetic energy on Ag and 11% on S, and moves the atoms mostly perpendicular to c. So the crystal would distort at 0 K, unless zero-point motion prevents it. Heat can make such a structure stable, which harmonic phonons can't show.", "The sums over the modes don't count as values, since they need every mode to be real. With every imaginary mode, which is 5.9% of all, taken as a real one of the same size, the sums over the zone give a mean frequency of 112 cm⁻¹, a zero-point energy of 20.8 meV per atom, and at 298 K an entropy of 47.6 and a heat capacity of 24.1 J/(K·mol of atoms). The lowest gap in the spectrum runs from 159 to 210 cm⁻¹."]}, "run_times": {"this_property": ["Our DFT code, r²SCAN+rVV10 single point (10 atoms, 128 k-points): 28 s on 4 vCPUs (AMD EPYC).", "Our DFT code, r²SCAN+rVV10 single point, 40 runs: from 12 s (10 atoms, 128 k-points) to 55 s (20 atoms, 64 k-points) on 16 vCPUs, summing to 18 min.", "Our DFT code, r²SCAN DFPT permittivity and Born charges with their ground state (10 atoms, 5×5×5 k-mesh, further k-points of its own for the field's response): 32 s on 16 vCPUs (AMD EPYC).", "phonopy, phonon spectrum and thermal properties from given force constants (10 atoms): 2 s on 4 vCPUs (Intel Xeon).", "phonopy, phonon density of states from given force constants (10 atoms): 1 s on 4 vCPUs (Intel Xeon).", "phonopy, phonon dispersion from given force constants (10 atoms): 1 s on 4 vCPUs (Intel Xeon).", "Together these used 5.1 vCPU-hours."]}}